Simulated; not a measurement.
{"formula": "TbN", "space_group": "Fm-3m", "property": "relaxed structure and ground state", "method": {"name": "PBE", "program": "our DFT code", "in_general": "The crystal is relaxed with density functional theory in our DFT code, a plane-wave PAW code, using PBE, a GGA functional, with spin. DFT starts from a learned potential's guess (PET-MAD or PET-OMat) where that lies near the starting structure, and from the starting structure too where the guess goes far. A few collinear magnetic orders are tried wherever a moment survives, and the relaxation keeps the starting symmetry unless such an order lowers it. All this is at 0 K, for perfectly ordered crystals, without zero-point energy, spin–orbit coupling, a Hubbard U or long-range dispersion forces.", "caveats": ["Holding 4f in the core can leave false steps in formation energy against La and Lu, which keep it in the valence. We haven't measured them in PBE. A frozen 4f shell overstates the lanthanides' contraction. In our r²SCAN tests against measured cells, insulators' volumes were typically 2% too large with Pr or Nd and 1 to 2% too small with Dy to Tm, against 0.5% too large with Y, La or Lu.", "Our PAW files hold the 4f electrons of Tb in the core, as those of a trivalent ion, so its 4f moments and levels are left out unless a method treats that shell by name."]}, "notes": ["Tb is calculated as trivalent, with its 4f electrons held in the core, so their moment and levels are left out. Its PAW file is pslibrary's, regenerated by Quantum ESPRESSO 7.5's atomic code with an added f projector that was set by agreement with VASP.", "Holding 4f in the core can leave false steps in formation energy against La and Lu, which keep it in the valence. We haven't measured them in PBE. A frozen 4f shell overstates the lanthanides' contraction. In our r²SCAN tests against measured cells, insulators' volumes were typically 2% too large with Pr or Nd and 1 to 2% too small with Dy to Tm, against 0.5% too large with Y, La or Lu."], "structure": {"cell": {"a": 4.947}, "sites": [["Tb", "4a", 0, 0, 0], ["N", "4b", 0.5, 0.5, 0.5]], "relaxed_in": "PBE", "starting_structure": "a measured one from the Crystallography Open Database", "before_relaxation": {"space_group": "Fm-3m", "cell": {"a": 4.933}, "sites": [["Tb", "4a", 0, 0, 0], ["N", "4b", 0.5, 0.5, 0.5]]}}, "values": {"volume_Å3_per_atom": 15.13, "density_g_per_cm3": 9.49, "formation_energy_eV_per_atom": -1.629, "band_gap_eV": 0.0, "magnetic_order_without_4f_moments": "none"}, "measured": ["Measured at an unlisted temperature: a = 4.933 Å (Wyckoff, Crystal Structures, volume 1, 1963; COD 9008735). The relaxed volume is 0.8% larger."], "notes_on_the_results": {"notes": ["Relaxed TbN: space group Fm-3m, 2 atoms in the primitive cell, 15.13 Å³ per atom, 9.49 g/cm³", "Neighbours: Tb has 6 N at 2.47 Å and 12 Tb at 3.50 Å [TbN₆ octahedron]. N has 6 Tb at 2.47 Å.", "Formation energy: −1.629 eV per atom, from hcp Tb (space group P6_3/mmc) and N₂ molecules.", "Magnetism: no moments. No lower state came from starting with parallel spins. Tb's 4f moment is left out, since its 4f electrons are held in the core.", "Band gap (PBE): none, or under 0.05 eV, as the valence and conduction bands touch or nearly do. The density of states at the Fermi level, averaged over about 0.1 eV, is under 0.02 per eV per atom."]}, "run_times": {"this_calculation": ["Our DFT code, PBE single point, 4 runs (2 atoms): from 2 s (7×7×7 k-mesh, spin-polarised) to 3 s (12×12×12 k-mesh, spin-polarised, light settings) on 4 vCPUs, summing to 9 s.", "Our DFT code, PBE relaxation, 2 runs (2 atoms): 12 s (15×15×15 k-mesh, 5 steps) and 15 s (19×19×19 k-mesh, 4 steps) on 4 vCPUs (Intel Xeon).", "Our DFT code, PBE single point with band energies, 3 runs (2 atoms, 11×11×11 k-mesh): from 2 s (bands at 11 k-points) to 3 s (bands at 693 k-points) on 4 vCPUs (AMD EPYC), summing to 8 s.", "Together these used 2.9 vCPU-minutes."]}}